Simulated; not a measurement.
{"property": "XPS core-level shifts at a defect", "host": "germanium", "formula": "Ge", "space_group": "Fd-3m", "defect": "Y on a site of Ge", "symbol": "Y_Ge(-1)", "charge": -1, "series": ["Core-level shifts of the host's atoms around a guest on a site of Ge in germanium"], "method": "Every value is calculated by DFT, and not measured, in the plane-wave PAW program VASP 6.6.1. The cell has 216 sites, on the measured lattice (at 298 K, doi:10.1107/S0021889875010965), with one mean-value k-point, a cutoff of 410 eV, a finer grid for the density than usual and the PAW files Ge_GW and Y_sv. The Ge that gets a hole has Ge_d_GW instead, whose d shell is in the valence, both with the hole and without, but not in the relaxation or the table of atoms. The start is the lowest state of this charge in an earlier search of many sites, shapes and spins, in r²SCAN and HSE06. Its relaxation is in the meta-GGA r²SCAN, as a closed shell. That state's bonds, charges and core levels are used to choose at most three atoms, within 5.5 Å of the defect. On that structure, r²SCAN, the screened hybrid HSE06 and the GGA PBEsol give each one's binding energy as the difference of two total energies (ΔSCF), without and with a whole core hole. Its electron leaves the cell, the valence electrons relax, and the atoms and the other core electrons are held. The hole has no spin, and there is no spin–orbit coupling. Such an energy holds a constant of the PAW file, so only its shift is given, from a reference in the same supercell. Our own code aligns each cell with the perfect one by its far atoms' core levels, and takes out the potential of a charged defect's images, as Kumagai and Oba's point charges (Phys. Rev. B 89, 195205) in the crystal's calculated static permittivity. Bader charges are from critic2, with the smooth valence density summed in the whole density's basins, so they can differ from all-electron ones. The warm-ups start from neutral atoms' density, which in a charged cell draws a harmless warning from VASP's mixer (BRMIX).", "definitions": "A positive shift is to a higher binding energy. It's that between two peaks of one sample, with one Fermi level, in the limit of few defects. A defect that moves the Fermi level also moves all the peaks together, which isn't counted. A charged defect's own potential is counted, with no screening by free carriers or by a nearby defect of the other sign. The initial-state part is from the Kohn–Sham core level in the ground state, and the screening part is the rest, which is negative where the electrons screen the hole better than at the reference. The final state is the one that an SCF with a closed shell reached, and there are no satellites, widths or intensities. Few atoms lie beside a dilute defect, so a shift doesn't show that its peak could be seen. A small v is a vacancy.", "lab_check": "This method missed its lab check, whose mark was a mean miss of 25%. On 36 shifts of a host's atom with one or two known bonds changed, r²SCAN's mean miss was 0.63 eV, or 56% of the measured shifts' mean size (59% in HSE06 and 52% in PBEsol). Of the 34 that were measured at 0.3 eV or more, it gave 33 the right sign and 1 almost no shift, but it gave the smaller shift of Si–H in silicon the wrong sign. All are lines of O, C, Si, Ge or As, so no metal's line was checked, and none was measured at a lone defect in a bulk crystal. They are of the same bond at a surface, at an interface or in a film, where its strain, screening and charge differ. Our shift was too large in 13 of the 14 where our defect was charged (mostly O–H), and too small in 15 of the 22 where it was neutral. On 6 shifts between two forms of a guest, mostly in heavily doped or implanted samples, r²SCAN's mean miss was 2.55 eV (89%), with every sign right. Most of that miss is from two shifts in SiO₂ between forms of opposite charge, which it made about 2.5 times too large.", "known_error": "In our tests in r²SCAN, a cell about twice as large moved 35 shifts at 16 charged defects by a mean 0.02 eV (1.5% of their mean size) and at most 0.08, and 12 shifts at 6 neutral ones by a mean 0.04 eV (6%) and at most 0.15, at a deep defect in silicon. A cutoff of 600 eV with harder PAW files for the light elements moved 20 shifts by a mean 0.01 eV (0.7%). Like atoms' core levels in the perfect cells differ by up to 0.04 eV, and mostly by under 0.01, so a shift of under 0.1 eV means little. Searching 47 defects again, with three times the random moves, found a state that was over 0.1 eV lower at 5 of their 154 stable charges (3%), all in oxides.", "notes": ["Y's own line isn't given, as this defect is the reference for Y's other forms in this crystal.", "With one k-point, atoms that should be alike beside a deep defect in silicon can differ in their places and shifts, and the most shifted of them is the one given. This host's narrow gap probably gives it the same error."], "lines": [{"line": "Ge 2p", "atom": "Ge6", "which": "the Ge whose bonds the defect changes most, or one of several such, which is on or near a site of its own, 2.8 Å from the nearest part of the defect", "neighbours_in_r²SCAN": "3 Ge at 2.44 to 2.46 Å and 1 Y at 2.81 Å", "Bader_charge_in_r²SCAN_e": -0.33, "against": "the line of Ge in the perfect crystal", "shift_eV": {"r²SCAN": -0.77, "HSE06": -0.77, "PBEsol": -0.7}, "agreement_between_methods": "The three methods agree on the sign. They span 0.07 eV, or 9% of their mean size.", "parts_in_r²SCAN_eV": {"initial_state": -0.75, "screening": -0.02}, "alignment_and_images_included_in_r²SCAN_eV": -0.12, "reference_sites_in_r²SCAN": [{"neighbours": "4 Ge at 2.45 Å", "Bader_charge_e": 0.0}]}], "structure_in_r²SCAN": {"shape": "One Ge lies between the sites, with 6 Ge at 2.51 to 2.96 Å and 1 Y at 2.97 Å. One Y lies between the sites, with 7 Ge at 2.81 to 3.30 Å. A 4-fold site of Ge is empty, 1.52 Å from the Ge and 1.45 Å from the Y. Those two atoms are 2.97 Å apart.", "largest_force_eV_per_Å": 0.03, "triplet_above_the_closed_shell_at_this_structure_and_k_point_eV": 0.68, "nearest_and_most_shifted_atoms": {"columns": "atom, x, y and z (Å from the defect's middle), Bader charge (e), and initial-state shift (eV; Ge 2p) from its own site in the perfect crystal, or for one of the defect's own atoms from its reference. The initial-state shifts of Ge are rough here, with the d shell frozen, which has moved them by up to 0.6 eV, or more than their size", "rows": ["Ge1 -0.882 0.849 -0.860 -0.13 -0.56", "Y2 0.887 -0.821 0.846 +1.71 –", "Ge3 -1.416 -1.540 -1.402 -0.23 -0.24", "Ge4 -1.423 1.398 1.526 -0.23 -0.23", "Ge5 1.501 1.404 -1.418 -0.24 -0.22", "Ge6 2.763 -0.083 2.805 -0.33 -0.84", "Ge7 2.743 -2.802 0.075 -0.32 -0.82", "Ge8 0.069 -2.767 2.749 -0.31 -0.80", "Ge9 -2.857 -0.097 -2.839 +0.03 -0.11", "Ge10 -2.862 2.831 0.080 +0.03 -0.11", "Ge11 0.049 2.832 -2.844 +0.03 -0.09", "Ge12 -4.221 1.373 -1.386 +0.00 -0.08", "Ge13 -1.408 1.371 -4.209 +0.00 -0.09", "Ge14 -1.408 4.198 -1.385 +0.00 -0.08", "Ge15 2.871 2.805 0.058 -0.01 -0.11", "Ge16 2.872 -0.070 -2.820 -0.01 -0.11", "Ge17 1.468 1.384 4.281 -0.02 -0.27", "Ge18 -1.401 -1.499 4.260 -0.02 -0.28", "Ge19 1.468 -4.292 -1.396 -0.02 -0.28", "Ge20 -1.404 -4.277 1.486 -0.02 -0.29"]}, "primitive_cell_Å": ["0.0000 2.8289 -2.8289", "-2.8285 -2.8288 0.0000", "0.0000 2.8289 2.8289"], "supercell_matrix": [[3, 6, 3], [3, 0, 3], [3, 0, -3]], "nearest_image_Å": 17}, "run_times": ["r²SCAN relaxation in VASP, with core levels and a triplet's single point (216 atoms): 1,495 s on 16 vCPUs (AMD EPYC).", "r²SCAN relaxation of the perfect cell in VASP, with core levels (216 atoms): 403 s on 16 vCPUs (AMD EPYC).", "r²SCAN single point in VASP, and its Bader charges in critic2, 2 runs (216 atoms): 897 to 905 s each on 16 vCPUs (AMD EPYC).", "r²SCAN single points without a core hole and with each, in VASP, from a semilocal warm-up, 2 runs (216 atoms): 1,184 to 1,663 s each on 16 vCPUs (AMD EPYC).", "HSE06 single point without a core hole, in VASP, from a semilocal warm-up, 3 runs (216 atoms): 1,335 to 2,811 s each on 16 vCPUs (AMD EPYC, Intel Xeon).", "HSE06 single point with a core hole, in VASP, from a semilocal warm-up, 2 runs (216 atoms): 1,782 to 1,995 s each on 16 vCPUs (AMD EPYC).", "PBEsol single points without a core hole and with each, in VASP, from a semilocal warm-up, 2 runs (216 atoms): 364 to 379 s each on 16 vCPUs (AMD EPYC, Intel Xeon).", "PBEsol single point without a core hole, in VASP, from a semilocal warm-up (216 atoms): 180 s on 16 vCPUs (AMD EPYC)."]}